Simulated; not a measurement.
{"formula": "Ni2MnTe3", "space_group": "P2_1/m", "property": "magnetic moments under pressure", "method": {"name": "r²SCAN+rVV10, from cells of slightly less and more volume with the shape and atoms relaxed, at 0 K", "program": "dft", "known_error": "In our tests of r²SCAN on three strongly magnetic metals, the net moment's fall with pressure was within 12% of the measured one in two of them, but three times too small in YFe₂, and in 29 crystals whose d ln m/d ln V was 1 or more, another meta-GGA found no magnetic order in half, and typically differed by a factor of two in the rest."}, "notes": ["The values leave out spin–orbit coupling.", "The remaining notes are on the crystal's structure and ground state.", "r²SCAN+rVV10 can give a metal moments that are too large, or that the real one lacks, and can choose the wrong order."], "caution": "The crystal's structure or ground state is in some doubt; see the notes after the results.", "structure": {"cell": {"a": 7.312, "b": 3.778, "c": 9.917, "beta": 105.44}, "sites": [["Ni", "2e", 0.0424, 0.25, 0.4264], ["Ni", "2e", 0.5994, 0.25, 0.0917], ["Mn", "2e", 0.203, 0.25, 0.7026], ["Te", "2e", 0.5765, 0.25, 0.8357], ["Te", "2e", 0.7296, 0.25, 0.5002], ["Te", "2e", 0.9558, 0.25, 0.1647]], "relaxed_in": "r²SCAN+rVV10", "starting_structure": "a calculated one from the Open Quantum Materials Database"}, "values": {"log_moment_slope_with_log_volume": null, "hydrostatic_bulk_modulus_GPa": null}, "ground_state": {"method": "r²SCAN+rVV10", "program": "dft", "energy_above_hull_meV_per_atom": 49, "magnetic_order": "ferrimagnetic", "kind_of_order_is_decided_in_this_method": false}, "notes_on_the_results": {"notes": ["Under pressure the stress doesn't follow the strain smoothly, as happens near a transition, so the numbers that follow may be far off, and don't count as results. With 2% less and more volume (steps of 0.02 in ln V), and the shape and atoms relaxed, in the same magnetic order, the pressure changes by +0.71 and −0.38 GPa, which is a bulk modulus of 27.3 GPa. Each 1% of volume changes a by 0.45%, b by 0.24% and c by 0.43%, and the angles too. The integral of the spin density's size, which is 0.92 μB per atom, changes by −1.62% when squeezed and by +4.78% when stretched. Those make no single slope, as where the spin state changes. The squeezed side alone gives a d ln m/d ln V of 0.81 and the stretched side 2.39, and neither counts as a result.", "The remaining notes are on the crystal's structure and ground state.", "The magnetic order is undecided, since the lowest states are too close to rank with confidence."]}, "run_times": {"this_property": ["r²SCAN+rVV10 relaxation in a fixed cell, 9 runs (12 atoms, 336 k-points, spin-polarised): from 98 s (4 steps) to 4.2 min (5 steps) on 16 vCPUs (Intel Xeon), summing to 24 min."]}}